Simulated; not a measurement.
{"formula": "Zr3Fe3NiGe2", "space_group": "P-62m", "property": "magnetic ground state among collinear orders", "method": {"name": "r²SCAN", "program": "dft", "known_error": "On metals of V to Ni other than oxides and halides in our tests, it told rightly whether a magnet has a net moment or is an antiferromagnet in 82 of 96, made strong magnets' net moments 14% too large on average, and gave moments to 13 of 22 that have no magnetic order. Its competing phases and elements may have used any of our builds. Put on one zero, their energies agreed within 0.13 meV per atom in nine of ten, but about one magnetic run in fifty ended in another state."}, "notes": ["The moments are spins alone, and a site's is that within a sphere whose radius is about 0.4 of its atom's shortest bond.", "Moments that are too large can reverse the polarisation's sign, as they do in iron.", "r²SCAN puts the magnetic metals Cr, Fe and Co too low in energy beside many of their compounds, so one that has been made can seem unstable, most of all where that element is among its competing phases.", "In our tests r²SCAN made most magnetic metals' net moments too large, a few by over half. A weak moment can be several times too large, and even a large one may not be real."], "caution": "Some of these results are doubtful; see the notes after them.", "values": {"magnetic_order": "ferromagnetic", "kind_of_order_is_decided_in_this_method": true, "net_moment_μB_per_formula_unit": 7.35, "magnetisation_T": 0.59, "site_moments_μB": {"Zr": -0.26, "Fe": 2.83, "Ni": 0.62}, "spin_polarisation_at_fermi_level_percent": -11, "list_of_orders": [{"order": "parallel spins", "energy_meV_per_magnetic_atom": 0}, {"order": "spins opposed in none of the Fe–Fe pairs at 2.78 Å, none at 3.68 Å and 2/3 at 4.53 Å", "energy_meV_per_magnetic_atom": 12.1}, {"order": "spins opposed in 2/3 of the Fe–Fe pairs at 2.78 Å, none at 3.68 Å and 2/3 at 4.53 Å", "energy_meV_per_magnetic_atom": 44}, {"order": "spins opposed in none of the Fe–Fe pairs at 2.78 Å, half at 3.68 Å and none at 4.53 Å", "energy_meV_per_magnetic_atom": 44}]}, "structure": {"cell": {"a": 6.721, "c": 3.684}, "sites": [["Zr", "3f", 0.4016, 0, 0], ["Fe", "3g", 0.761, 0, 0.5], ["Ni", "1a", 0, 0, 0], ["Ge", "2d", "1/3", "2/3", 0.5]], "relaxed_in": "r²SCAN", "starting_structure": "a calculated one from the Alexandria database"}, "ground_state": {"method": "r²SCAN", "program": "dft", "energy_above_hull_meV_per_atom": 88}, "notes_on_the_results": {"notes": ["By their coarse meshes of k-points, the list's energies can be several meV off.", "The polarisation is averaged over about 0.1 eV, and is negative since it favours the minority spin.", "The opposed moments on Zr are too small to count in the order's name, and over 0.5 μB they would make it ferrimagnetic.", "This is the lowest state found from 12 collinear starts. The list's distances and energies, per Fe or Ni atom, are from rougher runs with fewer k-points, on the structure relaxed from parallel spins. With the two compared states relaxed and with the full k-points, the best other state lies 11.2 meV per Fe or Ni atom higher. The list leaves out further states, from +47 up."]}}